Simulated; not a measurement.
{"formula": "Cs2TlTaO4", "space_group": "Imm2", "property": "Bader charges", "method": {"name": "r²SCAN, with Bader's analysis of the density", "program": "our DFT code", "known_error": "In our tests on over 100 crystals, our DFT code's and VASP's mean charges of an element differed by 0.01 e in the median, and by about 0.3 e at most, in perchlorates, where our DFT code's match a calculation with all the electrons."}, "notes": ["A Bader charge is not an oxidation state: in a salt it's usually smaller, and in an alloy it also counts how the atoms share the space.", "Our own script averages the atoms' charges, and gives any maximum of the density on a bond between two like atoms of a non-metal or metalloid to those atoms.", "The values leave out spin–orbit coupling.", "The remaining notes are on the crystal's structure and ground state.", "In a wide-gap oxide of Ti, V, Nb, Ta, Mo or W, the gap in r²SCAN is typically 0 to 15% below the measured edge of absorption, by our tests.", "With spin–orbit coupling a gap in r²SCAN is usually too narrow, so it needn't be nearer the real one than the gap without."], "structure": {"cell": {"a": 6.358, "b": 8.885, "c": 6.946}, "sites": [["Cs", "4d", 0, 0.2492, 0], ["Tl", "2a", 0, 0, 0.4584], ["Ta", "2b", 0, 0.5, 0.555], ["O", "4c", 0.2605, 0, 0.2103], ["O", "4d", 0, 0.3274, 0.4078]], "relaxed_in": "r²SCAN", "starting_structure": "a calculated one from the Open Quantum Materials Database"}, "values": {"mean_charges_e": {"Cs": 0.85, "Tl": 0.7, "Ta": 2.72, "O": -1.28}, "mean_basin_volumes_Å3": {"Cs": 36.7, "Tl": 34.9, "Ta": 12.3, "O": 18.9}}, "ground_state": {"method": "r²SCAN", "program": "our DFT code", "energy_above_hull_meV_per_atom": 5, "magnetic_order": "none"}, "run_times": {"this_property": ["Our DFT code, r²SCAN single point with Bader charges (8 atoms, 192 k-points): 23 s on 4 vCPUs (Intel Xeon)."]}}